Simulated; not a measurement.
{"formula": "YScGe", "space_group": "P-62m", "property": "orbital make-up of the electronic states", "method": {"name": "r²SCAN, with Löwdin's projections of the states", "program": "our DFT code", "known_error": "In our tests on 61 crystals, our DFT code and VASP agreed within 0.05 eV on a centre and 1 point on a share nine times in ten, but another choice of orbitals often changes a share by 10 to 60% of itself, and typically moves a centre by 0.1 eV, or by 0.3 for an early metal's d and 0.7 for a metal's p."}, "notes": ["Our DFT code projects the states on free atoms' orbitals, made orthogonal by Löwdin's method, and our own script averages over energy, so counts and shares are approximate.", "A shell's centre is the mean energy of the middle 80% of its filled states, over all its element's atoms, and its marks are the means around their 10% and 90% points. Its count includes its share of the bonds, so a formally empty shell has one too.", "Energies are from the Fermi level, and states are counted down to −17 eV. A shell may have gaps between its marks, so its centre is a mean and needn't be a level. Weight in a distant band can pull a mark far out, and the centre too.", "Densities of states are of both spins, and are converged to about 5%, except beside narrow peaks and in dips. Those at the Fermi level are averaged over about 0.1 eV, so beside a steep edge they take in its tail.", "The rest of the states lies in shells that aren't named, such as most elements' outer s, or in no orbital, as between the atoms. Most metals' empty p shells aren't projected on, so their neighbours' counts and shares take in part of that weight.", "The d shells of Y and Sc are wide enough to take in part of the neighbours' states, so their weight in the filled states and at the Fermi level can be too high.", "The remaining notes are on the crystal's structure and ground state.", "r²SCAN can give a metal moments that are too large, or that the real one lacks, and can choose the wrong order."], "structure": {"cell": {"a": 7.568, "c": 4.19}, "sites": [["Y", "3f", 0.4116, 0, 0], ["Sc", "3g", 0.7528, 0, 0.5], ["Ge", "1a", 0, 0, 0], ["Ge", "2d", "1/3", "2/3", 0.5]], "relaxed_in": "r²SCAN", "starting_structure": "a calculated one from the Alexandria database"}, "values": {"filled_shells": {"Y 4d": {"electrons_per_atom": 2.1, "centre_eV": -1.83, "lower_mark_eV": -5.9, "upper_mark_eV": -0.4}, "Sc 3d": {"electrons_per_atom": 1.8, "centre_eV": -1.53, "lower_mark_eV": -4.6, "upper_mark_eV": -0.3}, "Ge 4s": {"electrons_per_atom": 1.4, "centre_eV": -8.55, "lower_mark_eV": -9.1, "upper_mark_eV": -7.3}, "Ge 4p": {"electrons_per_atom": 3.4, "centre_eV": -2.33, "lower_mark_eV": -3.8, "upper_mark_eV": -1.3}}, "states_at_the_fermi_level_per_eV_per_atom": 0.36, "mean_states_per_eV_per_atom_in_ranges_from_the_fermi_level": {"−1.5 to 0 eV": 0.57, "−0.3 to 0 eV": 0.41, "0 to 0.3 eV": 0.34, "0 to 1.5 eV": 0.85}, "shares_at_the_fermi_level_percent": {"Sc 3d": 49, "Y 4d": 36, "Ge 4p": 9, "Ge 4s": 1, "the rest": 5}, "states_at_the_fermi_level_per_eV_per_atom_of_its_element": {"Y 4d": 0.39, "Sc 3d": 0.52, "Ge 4s": 0.007, "Ge 4p": 0.1}}, "ground_state": {"method": "r²SCAN", "program": "our DFT code", "energy_above_hull_meV_per_atom": 0, "magnetic_order": "ferromagnetic"}, "notes_on_the_results": {"notes": ["Within 1.5 eV of the Fermi level the density of states, per eV and atom and averaged over about 0.1 eV, is highest (1.34) at +1.10 eV. It stays above half of that from +0.33 to +1.38 eV. Within 1.5 eV of the Fermi level it is lowest (0.32) at +0.10 eV."]}, "run_times": {"this_property": ["Our DFT code, r²SCAN single point with density of states (9 atoms, 324 k-points, 1,600-point k-mesh for the density of states, spin-polarised): 61 s on 16 vCPUs (AMD EPYC)."]}}